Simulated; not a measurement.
{"formula": "SrAlRuO6", "space_group": "P312", "property": "lattice thermal conductivity", "of": {"temperature_K": 600}, "method": {"name": "the phonons' Boltzmann equation with three-phonon, four-phonon and isotope scattering but none by spins, and wave-like tunnelling between branches, on forces from r²SCAN", "program": "The DFT code, phono3py 4.13 and FourPhonon 1.3, with our own scripts for the force constants", "known_error": "In our test of r²SCAN near 300 K on 7 crystals with such strongly damped phonons, it was typically a factor of 1.4 from the measured value, and mostly too low. None of those was a metal or a magnet, or held hydrogen."}, "notes": ["The crystal is taken as perfectly ordered, and any mixing of its elements on one kind of site, as in a solid solution, would usually lower the conductivity, and greatly if their masses differ widely.", "The conductivity is a mean over directions, for the perfect lattice as it is at 0 K, whether or not that survives to this temperature.", "The force constants were fitted to the forces in 78 randomly displaced supercells, without the long-range forces of Born charges, for which the crystal's gap in r²SCAN is too narrow.", "The forces are those of the antiferromagnetic state that was calculated, at 0 K. Heat that the spins carry is left out, and so is their scattering of phonons. That scattering would lower the lattice's part, above all where the spins are disordered. In our test at 300 K, MnF₂, MnO and MnTe, and NiO and Fe₂O₃ with a U, came out at 0.7 to 1.4 times their measured conductivities, but Cr₂O₃ at 3.4 times.", "The strongest bonds set the cubic forces' share, which says little of a loosely held atom.", "The carriers' medians are weighted by the heat that each mode carries, and that of the free path needn't be the product of the other two. These medians follow whichever modes still carry the heat, so more scattering can raise them.", "Branches are counted from the lowest at each wavevector.", "The phonons' mesh has 1,089 wavevectors, and a listed mode's share of the heat is that of all its equivalent wavevectors together. The modes nearest Γ also stand for the longer waves that the mesh misses, so their shares, and those of the lowest frequencies, depend on the mesh.", "Tunnelling between branches is in the conductivity, and is left out of the shares of the heat and of the medians.", "The heat capacity and the diffusivity too are the vibrations' alone.", "Wavevectors q are in the reciprocal axes of the conventional cell.", "The remaining notes are on the crystal's structure and ground state.", "r²SCAN can choose the wrong magnetic order, or give one to a crystal that really has none."], "caution": "Some of these results are doubtful; see the notes after them.", "structure": {"cell": {"a": 5.021, "c": 5.351}, "sites": [["Sr", "1a", 0, 0, 0], ["Al", "1d", "1/3", "2/3", 0.5], ["Ru", "1f", "2/3", "1/3", 0.5], ["O", "6l", -0.001, 0.3904, 0.6988]], "relaxed_in": "r²SCAN", "starting_structure": "a calculated one from the Alexandria database"}, "values": {"conductivity_W_per_m_K": 1.8, "conductivity_by_axis_W_per_m_K": {"a": 2.1, "b": 2.1, "c": 1.3}, "isotopically_pure_conductivity_W_per_m_K": 1.8, "conductivity_in_100_nm_grains_W_per_m_K": 1.7, "conductivity_by_axis_within_one_100_nm_grain_W_per_m_K": {"a": 1.9, "b": 1.9, "c": 1.1}, "frequency_below_which_heat_is_carried_in_100_nm_grains_cm-1": {"50%": 65, "90%": 294}, "percent_of_heat_by_the_lowest_three_branches_in_100_nm_grains": 74, "lattice_thermal_diffusivity_mm2_per_s": 0.63, "isochoric_heat_capacity_MJ_per_m3_K": 2.93, "heat_carriers": {"median_free_path_nm": 5.5, "median_speed_km_per_s": 3.1, "median_lifetime_ps": 1.8, "percent_of_heat_capacity_that_carries_half_the_heat": 1.2}, "frequency_below_which_heat_is_carried_cm-1": {"50%": 57, "90%": 258}, "percent_of_heat_by_frequency_cm-1": {"0 to 100": 77, "100 to 200": 12, "200 to 300": 3, "300 to 400": 2, "400 to 500": 1, "500 to 600": 2, "over 600": 3}, "percent_of_heat_by_branch": {"1": 26, "2": 26, "3": 25, "4": 3, "5": 1, "6": 5, "7 to 27": 13}, "modes_that_carry_the_most_heat": [{"branch": 3, "at": "q = (1/11, 0, 0)", "equivalent_wavevectors": 6, "frequency_cm-1": 48, "speed_km_per_s": 6.6, "lifetime_ps": 7.6, "percent_of_heat": 8.2}, {"branch": 2, "at": "q = (1/11, 0, 1/9)", "equivalent_wavevectors": 12, "frequency_cm-1": 31, "speed_km_per_s": 3.1, "lifetime_ps": 13, "percent_of_heat": 5.5}, {"branch": 1, "at": "q = (1/11, 0, 1/9)", "equivalent_wavevectors": 12, "frequency_cm-1": 28, "speed_km_per_s": 4.1, "lifetime_ps": 6.2, "percent_of_heat": 4.7}, {"branch": 3, "at": "q = (1/11, 0, 1/9)", "equivalent_wavevectors": 12, "frequency_cm-1": 57, "speed_km_per_s": 6.1, "lifetime_ps": 2.7, "percent_of_heat": 4.5}, {"branch": 3, "at": "q = (0, 0, 1/9)", "equivalent_wavevectors": 2, "frequency_cm-1": 34, "speed_km_per_s": 4.7, "lifetime_ps": 16, "percent_of_heat": 3.2}, {"branch": 2, "at": "q = (1/11, 0, 0)", "equivalent_wavevectors": 6, "frequency_cm-1": 28, "speed_km_per_s": 3.9, "lifetime_ps": 7.1, "percent_of_heat": 2.8}, {"branch": 2, "at": "q = (1/11, 1/11, 0)", "equivalent_wavevectors": 6, "frequency_cm-1": 41, "speed_km_per_s": 3.6, "lifetime_ps": 6.0, "percent_of_heat": 1.5}, {"branch": 3, "at": "q = (1/11, 0, 2/9)", "equivalent_wavevectors": 12, "frequency_cm-1": 75, "speed_km_per_s": 4.4, "lifetime_ps": 1.7, "percent_of_heat": 1.2}], "heat_capacity_weighted_anharmonic_linewidth_percent_of_frequency": 6.8, "cubic_forces_at_classical_thermal_displacements_percent_of_harmonic": 23, "four_phonon_percent_of_heat_carrying_phonons_scattering": 13, "tunnelling_percent_of_conductivity": 25}, "ground_state": {"method": "r²SCAN", "program": "dft", "energy_above_hull_meV_per_atom": 114, "magnetic_order": "antiferromagnetic"}, "notes_on_the_results": {"notes": ["The conductivity would be 11% higher without four-phonon scattering, and unchanged in the relaxation-time approximation.", "Our own correction for the longest sound waves, which phono3py's mesh samples poorly, gives 9% of the conductivity.", "The grains' walls are taken to scatter every phonon. The conductivity in grains includes 0.47 W/(m K) of tunnelling, which was calculated again with the walls' scattering added to the modes' widths. The values by axis within one grain include tunnelling.", "Tunnelling isn't calculated again for the mean values without four-phonon scattering and with one isotope of each element, but is held at 0.47 W/(m K).", "By the fitted force constants, the lowest optical mode at Γ is 118 cm⁻¹, moving the atoms mostly perpendicular to c, with 70% of its kinetic energy on Sr, 16% on O and 11% on Ru; and the lowest mode of the waves that double the cell, at L, is 29 cm⁻¹, moving the atoms mostly perpendicular to c, with 47% of its kinetic energy on Sr, 28% on O and 21% on Ru. Under 40 cm⁻¹ the fit can be off by tens of cm⁻¹, and can hide a weak instability. A mode can be low because its atoms are heavy, so these shares needn't show which atom is held most loosely.", "At 600 K its phonons are strongly damped. Heat then also shifts their frequencies, which is left out, and can change the value by a third or more.", "A separate calculation of its harmonic spectrum, by frozen waves, found no imaginary mode at its own wavevectors.", "The remaining notes are on the crystal's structure and ground state.", "Without a U, the gap in r²SCAN of a compound with moments on an open d shell can be several times too narrow.", "The ground state leaves out spin–orbit coupling, which is strong on Ru, and can change or remove the moments, and with them the order and any gap."]}, "run_times": {"this_property": ["Drawing of randomly displaced supercells: 2 s on 4 vCPUs (AMD EPYC).", "r²SCAN single point, 82 runs (spin-polarised): from 17 s (54 atoms, 3×3×3 k-mesh) to 5.0 min (90 atoms, 30 k-points) on 16 vCPUs, summing to 3.0 h.", "phono3py and FourPhonon, phonon Boltzmann transport with three-phonon scattering and randomly sampled four-phonon processes, after a fit of force constants to given forces (9 atoms, 1,089 three-phonon q-points): 4.0 min on 16 vCPUs (Intel Xeon).", "Together these used 50 vCPU-hours."]}}